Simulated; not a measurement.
{"material": "amorphous Al₈₀La₂₀ oxide", "family": "amorphous high-κ oxides", "design": {"base": "Al", "second": "La", "second_percent": 20, "third": null, "third_percent": 0, "fourth": null, "fourth_percent": 0, "nitrogen": 0}, "nominal_atomic_percent": {"Al": 32.0, "La": 8.0, "O": 60.0}, "method": "One cell of this glass, which learned potentials quenched from the melt and DFT then relaxed. One cell's values scatter about the glass's. Springs kept the hot anions from pairing. So fast a quench leaves more disorder than a real glass has, and the composition may really crystallise or unmix. VASP then calculated the cells in r²SCAN+rVV10 at one k-point, without spin. A cell counts as relaxed if no force is over 0.15 eV/Å. A learned potential proposes how the ions follow a strain or a field, and directions in which it slides are pinned. That can leave one cell's modulus a fifth too high. The moduli are Voigt's averages, an upper bound. Neighbours are counted within 1.32 times the cation's usual distance to its three nearest anions, and their means are over the cations. The mean bond length averages each kind of bond's median. The formation energy is from the elements' crystals and molecules, whose runs had their own cutoff and k-meshes, with no correction. ε∞ and the Born charges are plain r²SCAN's. The spectrum is VASP's r²SCAN+U, with a U of 3 eV on La's 4f shell, in Dudarev's form. It is of independent electrons on a 2×2×2 mesh, with the empty bands raised by HSE06's shift from r²SCAN+U's levels. Tauc's line is fitted where α is 30,000 to 200,000 per cm, and no gap is given where it ends well below the cells' lowest transitions. The index is at 633 nm, from ε∞ in a finite field, with that spectrum's dispersion.", "check_against_measurements": {"summary": "Against measurements on dense films and bulk glasses of oxides and oxynitrides, this method's mean error, and its root-mean-square error in a change, were: density 1% low and 5% (45 cases); Young's modulus 18% low and 21% (29 cases); index 1% high and 3% (34 cases); dielectric constant κ 3% low and 37% (76 cases); Tauc gap 13% low and 23% (31 cases, and 1 with no value). Over amorphous materials of all sorts, they were 1% high and 2% for 50 bond lengths, and 1% high and 13% for 53 coordination numbers. No formation energy or thermal conductivity was compared. Those cases had no U on La, so the Tauc gap and the index with it haven't been compared with measurements.", "properties": {"density": {"bar": "met", "least_change_taken_as_resolved": "12%"}, "Young's modulus": {"bar": "missed, with an error in a change of 21% (23% among films), against a bar of 11% and 64% for predicting no change", "least_change_taken_as_resolved": "26%"}, "refractive index": {"bar": "missed, with an error in a change of 4.1% among films, against a bar of 3.5% and 19% for predicting no change", "least_change_taken_as_resolved": "7%"}, "dielectric constant κ": {"bar": "missed, with an error in a change of 37% (45% among films), against a bar of 15% and 90% for predicting no change", "least_change_taken_as_resolved": "57%"}, "Tauc gap": {"bar": "missed, with an error in a change of 23%, against a bar of 9% and 39% for predicting no change", "least_change_taken_as_resolved": "26%"}, "mean bond length": {"bar": "missed, with an error in a change of 2.7% among films, against a bar of 2% and 22% for predicting no change", "least_change_taken_as_resolved": "4%"}, "mean coordination number": {"bar": "missed, with an error in a change of 13% (15% among films), against a bar of 10% and 69% for predicting no change", "least_change_taken_as_resolved": "17%"}}}, "atoms_in_the_cell": {"Al": 32, "La": 8, "O": 60}, "density_g_per_cm3": 4.011, "youngs_modulus_gpa": 123.558, "mean_coordination": 5.05, "mean_bond_length_angstrom": 2.02, "formation_energy_ev_per_atom": -3.341, "static_dielectric_constant": 12.227, "refractive_index": 1.772, "tauc_gap_ev": 5.779, "bulk_modulus_gpa": 98.23, "shear_modulus_gpa": 47.877, "electronic_dielectric_constant": 3.08, "hse06_gap_between_levels_at_gamma_ev": 5.004, "failures": [], "structure_from_the_learned_potential": {"cubic_cell_side_angstrom": 10.66, "positions_angstrom": {"Al": [[8.286, 5.097, 0.04], [8.941, 6.961, 2.44], [9.134, 1.266, 1.802], [10.536, 4.688, 8.854], [5.797, 2.138, 7.759], [8.405, 3.97, 3.055], [10.305, 0.425, 9.383], [10.023, 4.603, 5.861], [1.499, 7.074, 10.046], [6.479, 2.615, 0.276], [8.73, 1.843, 6.921], [1.775, 5.675, 5.179], [7.727, 9.396, 2.598], [5.093, 7.808, 1.621], [0.422, 8.028, 5.445], [3.884, 8.335, 5.029], [5.372, 2.514, 3.091], [4.167, 6.4, 6.867], [5.55, 9.339, 7.367], [9.597, 10.369, 4.757], [3.838, 2.447, 5.363], [5.129, 10.122, 2.707], [6.504, 0.33, 5.297], [1.686, 10.558, 4.273], [7.546, 8.031, 5.241], [4.182, 5.456, 3.647], [4.036, 8.486, 9.958], [10.053, 9.206, 0.431], [6.413, 6.919, 9.034], [0.966, 2.371, 5.533], [2.667, 1.471, 2.539], [2.749, 3.686, 7.699]], "La": [[1.908, 7.954, 2.462], [7.217, 10.394, 9.791], [6.698, 4.604, 5.794], [2.313, 9.812, 7.497], [9.293, 7.428, 7.824], [3.238, 1.476, 10.228], [4.37, 4.956, 0.061], [0.757, 4.48, 1.834]], "O": [[2.454, 5.601, 3.468], [3.712, 8.802, 0.97], [7.292, 2.815, 7.161], [6.789, 8.521, 8.352], [5.889, 0.452, 7.128], [4.38, 0.989, 2.337], [10.032, 2.777, 6.274], [4.907, 6.147, 2.192], [9.406, 4.967, 7.51], [8.267, 0.675, 5.626], [8.337, 5.379, 1.852], [7.713, 7.784, 3.486], [10.054, 0.38, 0.541], [9.607, 2.832, 2.422], [5.318, 5.911, 8.092], [0.396, 0.678, 5.24], [10.61, 6.603, 2.645], [7.956, 6.507, 9.706], [9.512, 9.416, 9.424], [0.116, 6.311, 5.676], [6.856, 4.19, 10.38], [6.249, 9.173, 5.674], [5.85, 1.713, 9.512], [2.748, 7.789, 9.059], [3.078, 9.97, 5.199], [4.722, 6.375, 5.109], [4.454, 8.586, 3.334], [4.374, 3.741, 4.062], [5.318, 7.287, 10.425], [7.486, 6.682, 6.296], [2.253, 2.626, 1.322], [2.435, 2.28, 6.589], [2.214, 5.964, 0.566], [6.239, 9.244, 1.482], [6.616, 10.453, 3.561], [9.845, 4.352, 10.459], [8.994, 1.138, 8.511], [9.143, 8.767, 5.513], [5.142, 3.062, 1.326], [0.275, 6.402, 9.09], [6.914, 3.242, 3.427], [1.232, 3.731, 8.531], [3.696, 3.367, 9.201], [2.252, 7.493, 5.124], [4.7, 3.173, 6.82], [0.497, 9.171, 4.113], [9.058, 10.607, 3.019], [4.574, 9.837, 8.991], [7.575, 1.402, 0.929], [0.934, 4.081, 4.979], [0.547, 8.706, 7.056], [8.778, 4.692, 4.594], [4.213, 8.211, 6.836], [1.896, 10.586, 2.518], [8.812, 8.465, 1.399], [0.867, 8.367, 0.416], [1.356, 0.534, 9.138], [2.816, 5.259, 6.701], [2.408, 1.843, 4.225], [5.245, 1.516, 4.744]]}}, "structure_relaxed_by_dft": {"cubic_cell_side_angstrom": 10.671, "positions_angstrom": {"Al": [[8.302, 5.095, 0.037], [8.941, 6.975, 2.439], [9.143, 1.27, 1.809], [10.55, 4.687, 8.853], [5.795, 2.144, 7.777], [8.41, 3.984, 3.062], [10.308, 0.43, 9.389], [10.037, 4.608, 5.865], [1.506, 7.067, 10.053], [6.486, 2.606, 0.284], [8.734, 1.851, 6.928], [1.781, 5.685, 5.193], [7.73, 9.418, 2.599], [5.105, 7.813, 1.629], [0.42, 8.034, 5.439], [3.89, 8.336, 5.035], [5.381, 2.527, 3.099], [4.177, 6.412, 6.889], [5.553, 9.357, 7.371], [9.611, 10.383, 4.76], [3.844, 2.45, 5.364], [5.136, 10.14, 2.723], [6.512, 0.336, 5.306], [1.698, 10.582, 4.292], [7.545, 8.043, 5.239], [4.184, 5.464, 3.654], [4.045, 8.483, 9.967], [10.065, 9.215, 0.427], [6.432, 6.924, 9.053], [0.963, 2.377, 5.546], [2.674, 1.468, 2.54], [2.781, 3.686, 7.692]], "La": [[1.902, 7.978, 2.465], [7.232, 10.404, 9.785], [6.719, 4.615, 5.816], [2.309, 9.79, 7.509], [9.307, 7.426, 7.818], [3.218, 1.465, 10.229], [4.385, 4.955, 0.067], [0.761, 4.489, 1.835]], "O": [[2.456, 5.615, 3.476], [3.706, 8.776, 0.968], [7.289, 2.815, 7.167], [6.782, 8.53, 8.365], [5.89, 0.458, 7.138], [4.389, 0.996, 2.335], [10.038, 2.783, 6.277], [4.913, 6.154, 2.202], [9.414, 4.968, 7.513], [8.278, 0.674, 5.638], [8.349, 5.387, 1.851], [7.712, 7.796, 3.484], [10.056, 0.382, 0.538], [9.612, 2.844, 2.422], [5.323, 5.918, 8.118], [0.393, 0.688, 5.242], [10.616, 6.617, 2.639], [7.976, 6.512, 9.722], [9.515, 9.426, 9.432], [0.118, 6.318, 5.69], [6.875, 4.18, 10.394], [6.262, 9.192, 5.687], [5.86, 1.71, 9.53], [2.771, 7.758, 9.063], [3.082, 9.975, 5.222], [4.714, 6.396, 5.115], [4.461, 8.6, 3.345], [4.369, 3.744, 4.065], [5.343, 7.298, 10.444], [7.48, 6.697, 6.3], [2.242, 2.623, 1.324], [2.441, 2.276, 6.59], [2.215, 5.947, 0.559], [6.237, 9.263, 1.488], [6.629, 10.469, 3.572], [9.864, 4.353, 10.462], [8.996, 1.14, 8.516], [9.147, 8.775, 5.501], [5.15, 3.072, 1.333], [0.277, 6.401, 9.092], [6.918, 3.261, 3.437], [1.244, 3.75, 8.497], [3.704, 3.357, 9.211], [2.246, 7.507, 5.127], [4.69, 3.177, 6.835], [0.501, 9.196, 4.126], [9.07, 10.622, 3.024], [4.559, 9.854, 9.002], [7.579, 1.391, 0.943], [0.94, 4.089, 4.991], [0.533, 8.719, 7.055], [8.792, 4.711, 4.597], [4.226, 8.22, 6.842], [1.914, 10.586, 2.531], [8.821, 8.489, 1.405], [0.874, 8.376, 0.394], [1.354, 0.516, 9.149], [2.835, 5.266, 6.7], [2.408, 1.84, 4.226], [5.254, 1.52, 4.749]]}}, "run_times": ["melt and quench on the learned potential PET-MAD-S 1.6 (with VASP's single points, to correct its pressure), 6 runs (100 atoms): 4,714 to 11,483 s each on 4 vCPUs (AMD EPYC, Intel Xeon).", "r²SCAN+rVV10 relaxation in VASP, 6 runs (100 atoms): 334 to 596 s each on 16 vCPUs (AMD EPYC).", "r²SCAN response to a field in VASP, 4 runs (100 atoms): 1,018 to 1,665 s each on 16 vCPUs (AMD EPYC, Intel Xeon).", "r²SCAN+rVV10 force constants in VASP, 4 runs (100 atoms): 538 to 1,005 s each on 16 vCPUs (AMD EPYC, Intel Xeon).", "r²SCAN+rVV10 elastic constants in VASP, 6 runs (100 atoms): 732 to 1,639 s each on 16 vCPUs (AMD EPYC, Intel Xeon).", "HSE06 levels in VASP, 4 runs (100 atoms): 161 to 260 s each on 16 vCPUs (AMD EPYC, Intel Xeon).", "r²SCAN+U levels in VASP, 4 runs (100 atoms): 128 to 161 s each on 4 vCPUs (AMD EPYC).", "r²SCAN+U optical spectrum in VASP, 4 runs (100 atoms): 471 to 675 s each on 16 vCPUs (AMD EPYC)."]}